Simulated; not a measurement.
{"formula": "Ni2Al3", "space_group": "P-3m1", "property": "shifts of the vibrations at Γ with pressure", "method": {"name": "harmonic modes at Γ, from force constants by perturbation theory in r²SCAN, in cells with 2% less and more volume, with the shape and atoms relaxed", "program": "The DFT code, with our own scripts for the modes and their slopes", "known_error": "In our only test on a metal, Sb, the slope was nearly twice the measured one, while in 14 insulators without moments, half of 62 measured slopes, all under 10 cm⁻¹ per GPa, were met within 0.4."}, "notes": ["A Grüneisen parameter is −d ln ν/d ln V, and a slope is that times the frequency over the bulk modulus, both at zero pressure and 0 K.", "In our tests, two codes' Grüneisen parameters differed by up to 0.15 for lines above 170 cm⁻¹, and mostly by up to 0.4 for those from 90 to 150, and none under 90 was compared.", "The k-points can move a metal's low modes far: in our tests a denser mesh raised one by half in one metal, and made a large imaginary one real in another."], "caution": "Some of these results are doubtful; see the notes after them.", "values": {"highest_mode_slope_cm-1_per_GPa": 4.4, "highest_mode_gruneisen_parameter": 1.66, "least_gruneisen_parameter_of_modes_from_50_cm-1": 1.11, "modes": [{"frequency_cm-1": 208, "symmetry": "Eg", "allowed_in": "Raman", "gruneisen_parameter": 1.8, "slope_cm-1_per_GPa": 2.6, "kinetic_energy_and_motion": "Ni 92%"}, {"frequency_cm-1": 222, "symmetry": "A2u", "allowed_in": "infrared", "gruneisen_parameter": 1.11, "slope_cm-1_per_GPa": 1.7, "kinetic_energy_and_motion": "Al 85%, Ni 15%"}, {"frequency_cm-1": 239, "symmetry": "A1g", "allowed_in": "Raman", "gruneisen_parameter": 1.47, "slope_cm-1_per_GPa": 2.4, "kinetic_energy_and_motion": "Ni 93%"}, {"frequency_cm-1": 240, "symmetry": "Eu", "allowed_in": "infrared", "gruneisen_parameter": 1.71, "slope_cm-1_per_GPa": 2.8, "kinetic_energy_and_motion": "Al 72%, Ni 28%"}, {"frequency_cm-1": 303, "symmetry": "Eg", "allowed_in": "Raman", "gruneisen_parameter": 1.84, "slope_cm-1_per_GPa": 3.8, "kinetic_energy_and_motion": "Al 92%"}, {"frequency_cm-1": 357, "symmetry": "A2u", "allowed_in": "infrared", "gruneisen_parameter": 1.74, "slope_cm-1_per_GPa": 4.3, "kinetic_energy_and_motion": "Al 75%, Ni 25%"}, {"frequency_cm-1": 370, "symmetry": "Eu", "allowed_in": "infrared", "gruneisen_parameter": 1.74, "slope_cm-1_per_GPa": 4.4, "kinetic_energy_and_motion": "Al 87%"}, {"frequency_cm-1": 388, "symmetry": "A1g", "allowed_in": "Raman", "gruneisen_parameter": 1.66, "slope_cm-1_per_GPa": 4.4, "kinetic_energy_and_motion": "Al 93%"}], "bulk_modulus_GPa": 145, "percent_change_of_axes_for_1_percent_of_volume": {"a": 0.34, "c": 0.31}}, "structure": {"cell": {"a": 4.007, "c": 4.861}, "sites": [["Ni", "2d", "1/3", "2/3", 0.1463], ["Al", "1a", 0, 0, 0], ["Al", "2d", "1/3", "2/3", 0.6483]], "relaxed_in": "r²SCAN", "starting_structure": "a calculated one from the Materials Project"}, "ground_state": {"method": "r²SCAN", "program": "dft", "energy_above_hull_meV_per_atom": 0, "magnetic_order": "none"}, "notes_on_the_results": {"notes": ["If it's really a metal, free electrons largely hide the infrared lines.", "A separate calculation of its harmonic spectrum, by frozen waves, found no imaginary mode at its own wavevectors."]}, "run_times": {"this_property": ["r²SCAN relaxation in a fixed cell, 5 runs (5 atoms, 1,470 k-points): from 6 s to 13 s (both of those: 3 steps) on 16 vCPUs, summing to 38 s.", "r²SCAN DFPT Γ-point phonons with their ground state, 3 runs (5 atoms, 1,470 k-points): 1.9 to 2.5 min each on 16 vCPUs, summing to 6.8 min.", "Together these used 2.0 vCPU-hours."]}}